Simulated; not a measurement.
{"formula": "SrNiIn", "space_group": "C2/m", "property": "plasma frequency and Fermi velocity", "method": {"name": "r²SCAN", "program": "The DFT code and BoltzTraP2 26.3.1", "known_error": "In our tests on 28 metals, its plasma frequencies missed the measured ones by 13% in the median and were mostly too high, most of all in the magnets Fe and FeSn, at 1.7 and 2.6 times the measured."}, "notes": ["BoltzTraP2 interpolated the bands from 2974 irreducible k-points. The sums over the Fermi surface are at 300 K, without spin–orbit coupling. The plasma frequency is Drude's, unscreened. All electrons are taken to have one mean free path λ, which isn't calculated. Correlations that make electrons heavier are left out."], "structure": {"cell": {"a": 12.744, "b": 4.216, "c": 5.669, "beta": 100.9}, "sites": [["Sr", "4i", 0.1218, 0, 0.3225], ["Ni", "4i", 0.2169, 0, 0.8964], ["In", "4i", 0.4016, 0, 0.1864]], "relaxed_in": "r²SCAN", "starting_structure": "a calculated one from the Alexandria database"}, "values": {"plasma_frequency_eV": 3.39, "rms_fermi_velocity_1e5_m_per_s": 4.56, "resistivity_times_mean_free_path_1e-16_ohm_m2": 22.1, "lowest_plasma_frequency_eV": 1.88, "highest_plasma_frequency_eV": 4.43, "resistivity_times_mean_free_path_along_best_axis_1e-16_ohm_m2": 13.7, "resistivity_times_mean_free_path_along_worst_axis_1e-16_ohm_m2": 51.8}, "ground_state": {"method": "r²SCAN", "program": "dft", "energy_above_hull_meV_per_atom": 44, "magnetic_order": "none"}, "notes_on_the_results": {"notes": ["The plasma frequency is 4.43 eV along b, 3.37 at 3° from the normal to the bc plane and 1.88 at 3° from c, with a root mean square of 3.39. On their own k-mesh, these sums have 0.53 states per eV and atom at the Fermi level.", "The resistivity times λ is 13.7 × 10⁻¹⁶ Ω m² along b, 23.0 at 2° from the normal to the bc plane and 51.8 at 2° from c, with a harmonic mean of 22.1."]}, "run_times": {"this_property": ["r²SCAN single point with band energies (6 atoms, 288 k-points, bands at 146 k-points): 25 s on 4 vCPUs (AMD EPYC).", "r²SCAN single point with band energies, 7 runs (6 atoms, 288 k-points): from 13 s (bands at 320 k-points) to 20 s (bands at 1,487 k-points) on 16 vCPUs (AMD EPYC), summing to 1.9 min.", "BoltzTraP2, band interpolation and Boltzmann transport, 4 runs (6 atoms, 4 bands): from 5 s (146 irreducible k-points) to 46 s (2,974 irreducible k-points) on 4 vCPUs (AMD EPYC), summing to 63 s.", "Together these used 37 vCPU-minutes."]}}